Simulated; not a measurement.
{"formula": "Cu2RhTeO6", "space_group": "P-1", "property": "band gap and magnetic moments under pressure", "method": {"name": "r²SCAN, from cells of slightly less and more volume with the shape and atoms relaxed, at 0 K", "program": "dft", "known_error": "In our tests of r²SCAN on nine mostly stiff crystals without moments, the gap's dE/d ln V was on average 1.0 eV from the measured one and its dE/dP 7 meV per GPa, though a soft crystal's error per GPa can be many times that, and those tests say nothing of a magnet's slopes."}, "notes": ["The slopes leave out spin–orbit coupling, which can change them.", "The remaining notes are on the crystal's structure and ground state.", "r²SCAN binds monovalent Cu in oxides too weakly against divalent Cu and the metal, by about 0.1 eV for each Cu atom in our test against measurement. So it makes Cu₂O unstable against CuO and Cu, though the real one is stable.", "r²SCAN can choose the wrong magnetic order, or give one to a crystal that really has none."], "caution": "Some of these results are doubtful; see the notes after them.", "structure": {"cell": {"a": 5.382, "b": 6.984, "c": 7.386, "alpha": 75.72, "beta": 71.65, "gamma": 71.04}, "sites": [["Cu", "2i", 0.121, 0.1923, 0.354], ["Cu", "2i", 0.3073, 0.6951, 0.7547], ["Rh", "2i", 0.2475, 0.0948, 0.9121], ["Te", "2i", 0.2643, 0.7059, 0.2549], ["O", "2i", 0.1251, 0.1675, 0.6671], ["O", "2i", 0.1638, 0.8116, 0.9863], ["O", "2i", 0.2442, 0.6942, 0.5193], ["O", "2i", 0.2981, 0.4284, 0.2613], ["O", "2i", 0.3427, 0.0042, 0.1785], ["O", "2i", 0.3475, 0.3569, 0.8514]], "relaxed_in": "r²SCAN", "starting_structure": "a calculated one from the Alexandria database"}, "values": {"gap_slope_with_pressure_meV_per_GPa": -0.4, "gap_slope_with_log_volume_eV": 0.05, "least_direct_gap_slope_with_log_volume_eV": 0.33, "log_moment_slope_with_log_volume": -0.05, "hydrostatic_bulk_modulus_GPa": 109}, "ground_state": {"method": "r²SCAN", "program": "dft", "energy_above_hull_meV_per_atom": 109, "band_gap_eV": 0.32, "band_gap_with_spin_orbit_eV": 0.32, "magnetic_order": "ferromagnetic"}, "notes_on_the_results": {"notes": ["With 1% less and more volume (steps of 0.01 in ln V), and the shape and atoms relaxed, in the same magnetic order, the pressure changes by +1.10 and −1.07 GPa, which is a bulk modulus of 109 GPa. Each 1% of volume changes a by 0.28%, b by 0.48% and c by 0.20%, and the angles too.", "The r²SCAN gap changes by −1 meV when squeezed and by 0 meV when stretched, so dE/d ln V is 0.05 eV and dE/dP is −0.4 meV per GPa.", "The least direct gap changes by −4 meV when squeezed and by +3 meV when stretched, so its dE/d ln V is 0.33 eV and its dE/dP is −3.0 meV per GPa.", "The integral of the spin density's size, which is 0.12 μB per atom, changes by +0.06% when squeezed and by −0.05% when stretched, so d ln m/d ln V is −0.05. The net moment doesn't change.", "A slope of under 1 eV in the volume is within the method's error, so even its sign is unsure.", "The remaining notes are on the crystal's structure and ground state.", "The crystal's relaxation began in space group C2/c with 20 atoms in the primitive cell, and didn't keep that symmetry.", "Without a U, the gap in r²SCAN of a compound with moments on an open d shell can be several times too narrow."]}, "run_times": {"this_property": ["r²SCAN relaxation in a fixed cell, 11 runs (40 atoms, 100 k-points, spin-polarised): from 90 s (1 step) to 12 min (6 steps) on 16 vCPUs (Intel Xeon), summing to 70 min.", "r²SCAN single point, 3 runs (20 atoms, 168 k-points, spin-polarised): 21 to 62 s each on 16 vCPUs (Intel Xeon), summing to 1.9 min.", "r²SCAN single point with band energies, 3 runs (20 atoms, 168 k-points, bands at 80 k-points, spin-polarised): 29 to 65 s each on 16 vCPUs (Intel Xeon), summing to 2.3 min.", "Together these used 20 vCPU-hours."]}}